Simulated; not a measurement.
{"material": "amorphous In₅₀Zn₂₂Sn₂₀Ga₈ oxide", "family": "amorphous oxide semiconductors", "design": {"base": "In", "second": "Ga", "second_percent": 8, "third": "Sn", "third_percent": 20, "fourth": "Zn", "fourth_percent": 22}, "nominal_atomic_percent": {"Ga": 3.21, "In": 20.08, "O": 59.84, "Sn": 8.03, "Zn": 8.84}, "method": "One cell of this glass, which learned potentials quenched from the melt and DFT then relaxed. One cell's values scatter about the glass's. Springs kept the hot anions from pairing. So fast a quench leaves more disorder than a real glass has, and the composition may really crystallise or unmix. VASP then calculated the cells in r²SCAN+rVV10 at one k-point, without spin. A cell counts as relaxed if no force is over 0.15 eV/Å. A learned potential proposes how the ions follow a strain or a field, and directions in which it slides are pinned. That can leave one cell's modulus a fifth too high. The moduli are Voigt's averages, an upper bound. Neighbours are counted within 1.32 times the cation's usual distance to its three nearest anions, and their means are over the cations. The mean bond length averages each kind of bond's median. The formation energy is from the elements' crystals and molecules, whose runs had their own cutoff and k-meshes, with no correction. The electrons' responses are plain r²SCAN's. ε∞ is from our DFT code, by perturbation theory on a 3×3×3 mesh, with the cells as VASP had relaxed them. The ions' part of κ is VASP's, with Born charges from a finite field at one k-point. The spectrum is VASP's, of independent electrons on a 3×3×3 mesh, with the empty bands raised by HSE06's shift. Tauc's line is fitted where α is 30,000 to 200,000 per cm, and no gap is given where it ends well below the cells' lowest transitions. The index is at 633 nm, from our DFT code's ε∞, with that spectrum's dispersion.", "check_against_measurements": {"summary": "Against measurements on dense films and bulk glasses of oxides and oxynitrides, this method's mean error, and its root-mean-square error in a change, were: density 1% low and 5% (45 cases); Young's modulus 18% low and 21% (29 cases); index 1% high and 3% (34 cases); dielectric constant κ 3% low and 37% (76 cases); Tauc gap 13% low and 23% (31 cases, and 1 with no value). Over amorphous materials of all sorts, they were 1% high and 2% for 50 bond lengths, and 1% high and 13% for 53 coordination numbers. No formation energy or thermal conductivity was compared. Those cases had ε∞ from VASP's finite field at one k-point, so the index and κ with our DFT code's ε∞ haven't been compared with measurements.", "properties": {"density": {"bar": "met", "least_change_taken_as_resolved": "12%"}, "Young's modulus": {"bar": "missed, with an error in a change of 21% (23% among films), against a bar of 11% and 64% for predicting no change", "least_change_taken_as_resolved": "26%"}, "refractive index": {"bar": "missed, with an error in a change of 4.1% among films, against a bar of 3.5% and 19% for predicting no change", "least_change_taken_as_resolved": "7%"}, "dielectric constant κ": {"bar": "missed, with an error in a change of 37% (45% among films), against a bar of 15% and 90% for predicting no change", "least_change_taken_as_resolved": "57%"}, "mean bond length": {"bar": "missed, with an error in a change of 2.7% among films, against a bar of 2% and 22% for predicting no change", "least_change_taken_as_resolved": "4%"}, "mean coordination number": {"bar": "missed, with an error in a change of 13% (15% among films), against a bar of 10% and 69% for predicting no change", "least_change_taken_as_resolved": "17%"}}}, "atoms_in_the_cell": {"Ga": 3, "In": 21, "O": 61, "Sn": 8, "Zn": 9}, "density_g_per_cm3": 6.412, "youngs_modulus_gpa": 113.817, "mean_coordination": 5.268, "mean_bond_length_angstrom": 2.091, "formation_energy_ev_per_atom": -1.751, "static_dielectric_constant": 15.116, "refractive_index": 2.147, "bulk_modulus_gpa": 106.862, "shear_modulus_gpa": 43.032, "electronic_dielectric_constant": 4.325, "hse06_gap_between_levels_at_gamma_ev": 2.054, "failures": [], "structure_from_the_learned_potential": {"cubic_cell_side_angstrom": 11.027, "positions_angstrom": {"Ga": [[0.253, 10.769, 4.365], [0.038, 2.9, 2.938], [5.453, 5.158, 8.155]], "In": [[4.063, 7.624, 9.366], [3.395, 6.6, 5.952], [10.392, 7.854, 1.929], [8.446, 4.953, 2.828], [3.096, 10.37, 6.692], [1.106, 2.733, 10.297], [0.705, 5.657, 4.443], [2.999, 10.312, 3.088], [8.787, 4.898, 6.225], [7.28, 7.618, 0.261], [2.958, 3.478, 2.198], [9.25, 5.058, 10.289], [1.223, 7.092, 10.732], [8.619, 2.029, 4.869], [6.204, 10.948, 4.976], [2.667, 10.762, 10.289], [10.088, 10.233, 10.084], [6.85, 2.032, 7.611], [5.617, 4.694, 0.505], [5.811, 2.029, 2.502], [8.393, 2.454, 0.514]], "O": [[6.899, 3.768, 1.96], [2.616, 6.328, 4.027], [6.889, 8.863, 4.842], [6.482, 9.175, 1.998], [10.652, 7.418, 3.962], [10.554, 8.786, 8.335], [7.532, 3.871, 4.553], [4.437, 3.295, 3.784], [7.909, 6.813, 3.605], [2.044, 10.973, 4.887], [5.264, 6.203, 4.662], [9.13, 9.341, 2.797], [6.198, 0.759, 9.088], [3.136, 1.675, 9.689], [8.764, 2.879, 6.933], [8.747, 7.08, 6.185], [4.898, 7.096, 7.457], [8.197, 9.54, 10.897], [0.327, 5.258, 10.248], [1.458, 3.786, 3.625], [4.601, 0.551, 3.694], [7.445, 3.98, 10.41], [5.699, 2.25, 5.836], [2.616, 4.289, 9.263], [7.441, 0.828, 3.425], [3.077, 1.505, 6.734], [6.782, 1.017, 0.838], [4.116, 8.435, 2.958], [10.041, 9.867, 5.435], [3.589, 10.721, 1.085], [5.186, 5.849, 9.816], [5.302, 3.234, 8.67], [10.49, 1.456, 4.043], [11.026, 8.703, 0.138], [8.995, 6.362, 1.106], [1.106, 6.634, 1.755], [0.771, 3.026, 8.111], [5.095, 10.093, 6.475], [4.56, 2.737, 0.907], [1.424, 5.711, 6.432], [2.386, 8.458, 6.167], [3.151, 7.897, 0.326], [7.777, 0.578, 6.176], [0.756, 0.462, 10.459], [0.893, 10.213, 2.676], [9.622, 3.433, 1.986], [5.646, 8.761, 10.233], [9.972, 4.553, 4.507], [1.989, 6.916, 8.809], [3.606, 5.196, 1.319], [1.26, 2.329, 1.426], [7.715, 9.064, 7.835], [9.945, 5.573, 7.999], [5.922, 6.629, 1.544], [2.861, 9.525, 8.693], [6.77, 4.91, 6.904], [9.504, 0.607, 0.983], [4.095, 4.547, 6.713], [8.089, 6.724, 9.578], [9.391, 0.449, 8.604], [9.97, 2.95, 10.16]], "Sn": [[0.976, 5.089, 8.268], [3.052, 6.871, 2.17], [3.381, 2.915, 8.056], [7.936, 10.585, 1.728], [9.053, 7.518, 8.085], [8.959, 8.302, 4.587], [6.067, 7.579, 3.362], [5.649, 4.246, 5.251]], "Zn": [[9.068, 10.443, 7.052], [6.881, 10.074, 9.398], [10.022, 2.235, 8.286], [1.267, 8.349, 7.67], [5.164, 1.778, 10.341], [4.814, 9.254, 0.907], [0.382, 0.479, 1.374], [3.812, 1.864, 5.019], [6.12, 8.467, 6.784]]}}, "structure_relaxed_by_dft": {"cubic_cell_side_angstrom": 10.996, "positions_angstrom": {"Ga": [[0.239, 10.733, 4.348], [0.023, 2.91, 2.948], [5.446, 5.156, 8.145]], "In": [[4.057, 7.624, 9.334], [3.385, 6.584, 5.94], [10.377, 7.853, 1.925], [8.408, 4.944, 2.797], [3.075, 10.348, 6.674], [1.107, 2.712, 10.278], [0.71, 5.637, 4.42], [2.982, 10.283, 3.085], [8.77, 4.888, 6.195], [7.246, 7.581, 0.243], [2.944, 3.465, 2.199], [9.222, 5.04, 10.259], [1.237, 7.075, 10.696], [8.585, 2.023, 4.85], [6.184, 10.917, 4.966], [2.656, 10.715, 10.267], [10.059, 10.211, 10.058], [6.839, 2.044, 7.595], [5.586, 4.668, 0.497], [5.781, 2.009, 2.493], [8.367, 2.437, 0.5]], "O": [[6.87, 3.742, 1.947], [2.623, 6.299, 4.013], [6.875, 8.839, 4.832], [6.465, 9.145, 2.002], [10.631, 7.397, 3.957], [10.525, 8.755, 8.321], [7.508, 3.87, 4.53], [4.421, 3.292, 3.776], [7.892, 6.792, 3.595], [2.029, 10.963, 4.869], [5.252, 6.192, 4.654], [9.114, 9.331, 2.802], [6.196, 0.761, 9.059], [3.138, 1.65, 9.664], [8.75, 2.879, 6.905], [8.721, 7.054, 6.164], [4.89, 7.073, 7.437], [8.183, 9.493, 10.871], [0.318, 5.262, 10.216], [1.47, 3.763, 3.641], [4.583, 0.55, 3.686], [7.415, 3.961, 10.367], [5.685, 2.25, 5.826], [2.598, 4.263, 9.281], [7.421, 0.825, 3.407], [3.06, 1.498, 6.723], [6.747, 1.0, 0.823], [4.106, 8.417, 2.975], [10.017, 9.826, 5.436], [3.571, 10.709, 1.098], [5.173, 5.856, 9.809], [5.289, 3.233, 8.662], [10.445, 1.444, 4.026], [0.018, 8.69, 0.131], [8.966, 6.357, 1.091], [1.105, 6.614, 1.751], [0.79, 3.013, 8.064], [5.066, 10.052, 6.448], [4.527, 2.724, 0.911], [1.415, 5.697, 6.41], [2.379, 8.44, 6.132], [3.152, 7.9, 0.332], [7.751, 0.58, 6.16], [0.754, 0.468, 10.421], [0.878, 10.144, 2.663], [9.595, 3.441, 1.953], [5.63, 8.749, 10.203], [9.952, 4.518, 4.469], [2.006, 6.891, 8.771], [3.587, 5.18, 1.308], [1.248, 2.323, 1.433], [7.697, 9.034, 7.813], [9.924, 5.553, 7.972], [5.909, 6.592, 1.55], [2.853, 9.49, 8.663], [6.758, 4.89, 6.887], [9.476, 0.604, 0.973], [4.073, 4.539, 6.7], [8.033, 6.681, 9.527], [9.361, 0.454, 8.582], [9.954, 2.943, 10.124]], "Sn": [[0.981, 5.074, 8.247], [3.053, 6.858, 2.162], [3.37, 2.907, 8.048], [7.911, 10.552, 1.723], [9.027, 7.488, 8.063], [8.936, 8.278, 4.576], [6.053, 7.559, 3.357], [5.626, 4.24, 5.233]], "Zn": [[9.04, 10.415, 7.033], [6.873, 10.048, 9.366], [10.007, 2.23, 8.251], [1.254, 8.316, 7.631], [5.15, 1.754, 10.324], [4.806, 9.247, 0.916], [0.383, 0.473, 1.379], [3.787, 1.863, 5.011], [6.108, 8.437, 6.758]]}}, "run_times": ["r²SCAN response to a field in our DFT code, 4 runs (97 to 102 atoms): 27 to 31 s each on one H100."]}